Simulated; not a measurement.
{"formula": "TbMn6Sn6", "space_group": "P6/mmm", "property": "Mössbauer parameters", "of": {"nucleus": "119Sn"}, "method": {"name": "r²SCAN", "program": "our DFT code", "known_error": "In our tests its isomer shifts missed 27 measured ones by 0.12 mm/s on average, and its splittings were typically a quarter off, and too large for tin(II)."}, "notes": ["The parameters are for atoms at rest. Velocities are for the γ ray of 23.87 keV. The splitting has the sign of eQVzz, for the excited level's tabulated quadrupole moment Q of −132 mb (Stone, IAEA, INDC(NDS)-0833, 2021). A site's number counts its element's sites in the structure's order.", "The hyperfine field rests on the calculated magnetic order, leaves out its orbital and dipolar parts, and isn't given as a value. At Sb in Pd₂MnSb it was 15% too large (Phys. Rev. C 13, OSTI 7362589).", "The isomer shift is against CaSnO₃ or SnO₂, from the density at the nucleus by a straight line that is fitted to the measured shifts of 27 sites. How well it ranks similar crystals hasn't been tested. Any hyperfine field from the 4f moments of Tb is left out.", "Spin–orbit coupling is left out, which can move the gradients at and beside Sn. In our tests it moved some heavy elements' by next to nothing, and Bi's in Bi₂Se₃ by over half.", "The gradients are those of the magnetic state, whose order, uneven filling of the orbitals or slight distortion can give a site a gradient or an asymmetry that the structure's symmetry forbids.", "The remaining notes are on the crystal's structure and ground state.", "Tb is calculated as trivalent, with its 4f electrons held in the core, so their moment and levels are left out. Its PAW file is pslibrary's, regenerated with an added f projector that was set by agreement with VASP.", "The ground state's values with spin–orbit coupling are our DFT code's without it, plus the changes that VASP finds in r²SCAN, since our DFT code can't add it with our PAW files that hold 4f electrons in the core.", "r²SCAN can give a metal moments that are too large, or that the real one lacks, and can choose the wrong order.", "r²SCAN's large moments on Mn made several metals' volumes over 5% too large in our tests."], "caution": "The crystal's structure or ground state is in some doubt; see the notes after the results.", "structure": {"cell": {"a": 5.685, "c": 9.143}, "sites": [["Tb", "1a", 0, 0, 0], ["Mn", "6i", 0.5, 0, 0.2469], ["Sn", "2c", "1/3", "2/3", 0], ["Sn", "2d", "1/3", "2/3", 0.5], ["Sn", "2e", 0, 0, 0.3358]], "relaxed_in": "r²SCAN", "starting_structure": "a measured one from the Crystallography Open Database"}, "values": {"sites": {"Sn1": {"isomer_shift_mm_per_s": 1.76, "quadrupole_splitting_mm_per_s": 0.89, "Vzz_1e21_V_per_m2": -10.8, "asymmetry": 0, "Vzz_axis": "along c", "contact_hyperfine_field_T": null}, "Sn2": {"isomer_shift_mm_per_s": 2.03, "quadrupole_splitting_mm_per_s": 1.49, "Vzz_1e21_V_per_m2": -18.0, "asymmetry": 0, "Vzz_axis": "along c", "contact_hyperfine_field_T": null}, "Sn3": {"isomer_shift_mm_per_s": 2.0, "quadrupole_splitting_mm_per_s": 0.26, "Vzz_1e21_V_per_m2": -3.18, "asymmetry": 0, "Vzz_axis": "along c (along its bonds to Sn and Tb)", "contact_hyperfine_field_T": null}}, "mean_isomer_shift_mm_per_s": 1.93}, "ground_state": {"method": "r²SCAN", "program": "our DFT code", "energy_above_hull_meV_per_atom": 5, "magnetic_order_without_4f_moments": "ferromagnetic", "kind_of_order_is_decided_in_this_method": false}, "notes_on_the_results": {"notes": ["At Sn1 the calculation gives a contact hyperfine field of −16.8 T, counted as positive along the crystal's net spin moment.", "At Sn2 the calculation gives a contact hyperfine field of −5.3 T, counted as positive along the crystal's net spin moment.", "At Sn3 the calculation gives a contact hyperfine field of +10.1 T, counted as positive along the crystal's net spin moment.", "By Löwdin's projections, Sn1's valence shell holds 1.45 s and 3.25 p electrons, of which the p orbital along the axis of Vzz holds 1.21 electrons, and the two across it 1.02 each on average; Sn2's valence shell holds 1.56 s and 2.95 p electrons, of which the p orbital along the axis of Vzz holds 1.19 electrons, and the two across it 0.88 each on average; Sn3's valence shell holds 1.53 s and 3.07 p electrons, of which the p orbital along the axis of Vzz holds 0.99 electrons, and the two across it 1.04 each on average. These counts move charge from anions to cations, so they compare only between sites with like neighbours, and to about 0.03 electron. In our tests such counts followed large changes of a gradient, but not always those of about 10%. In a few test crystals an s electron was worth about +3.6 mm/s of shift, and a p electron −0.4.", "The remaining notes are on the crystal's structure and ground state.", "Its volume ends 7% larger than in the measured structure from which it began, which is beyond the usual error.", "The magnetic order is undecided, since the lowest states are too close to rank with confidence."]}, "run_times": {"this_property": ["Our DFT code, r²SCAN single point with electric field gradients, 2 runs (13 atoms, spin-polarised): 33 s (486 k-points) and 46 s (847 k-points) on 16 vCPUs (AMD EPYC).", "Our DFT code, r²SCAN single point (13 atoms, 600 k-points, spin-polarised): 46 s on 16 vCPUs (AMD EPYC).", "Together these used 33 vCPU-minutes."]}}